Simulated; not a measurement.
{"formula": "CsPO2N2H4", "space_group": "P4_32_12", "property": "refractive index and optical absorption", "method": {"name": "r²SCAN by independent particles, moved to HSE06's gap, without excitons, local fields, phonons or spin–orbit coupling", "program": "dft", "known_error": "In our tests on 54 crystals with direct gaps over 1.2 eV, it missed the refractive index measured below the gap by 3% on average, while Abbe numbers were about a quarter too high, and absorption near the edge was often only half the measured."}, "notes": ["The onsets share the error of HSE06's gap. In our tests on 19 crystals other than halides to which it gave over 6 eV, HSE06 missed the measured gap, mostly an edge of absorption, by 0.65 eV on average, and was usually too narrow.", "The remaining notes are on the crystal's structure and ground state.", "The gap in r²SCAN is typically 20 to 30% too narrow, by our tests."], "structure": {"cell": {"a": 5.603, "c": 15.452}, "sites": [["Cs", "4a", 0.1421, 0.1421, 0], ["P", "4a", 0.6015, 0.6015, 0], ["O", "8b", 0.1354, 0.1458, 0.7931], ["N", "8b", 0.1344, 0.691, 0.1717], ["H", "8b", 0.0173, 0.3726, 0.441], ["H", "8b", 0.2139, 0.2177, 0.6136]], "relaxed_in": "r²SCAN", "starting_structure": "a calculated one from the Materials Project"}, "values": {"refractive_index_at_long_wavelengths": 1.61, "electronic_permittivity": 2.59, "refractive_index_at_589_nm": 1.62, "refractive_index_at_589_nm_by_polarisation": {"across c": 1.63, "along c": 1.62}, "birefringence_at_long_wavelengths": 0.01, "birefringence_at_589_nm": 0.01, "abbe_number": 67, "onset_of_direct_absorption_at_1_per_μm_eV": 7.08, "onset_above_band_gap_eV": 0.72, "onset_of_direct_absorption_at_10_per_μm_eV": 8.07, "direct_absorption_at_589_nm_per_μm": 0, "efficiency_of_an_ideal_solar_cell_0.5_μm_thick_by_direct_absorption_percent": 0.0}, "ground_state": {"method": "r²SCAN", "program": "dft", "energy_above_hull_meV_per_atom": 0, "magnetic_order": "none"}, "notes_on_the_results": {"notes": ["Every transition is moved up by 0.98 eV, which makes the least direct gap 6.36 eV, as in HSE06. That is also its band gap.", "The transition across r²SCAN's least direct gap, at Γ, is forbidden or nearly so: its Kane energy 2|p|²/m is under 0.01 eV. The first transition at that point whose mean Kane energy is 1 eV or more lies 1.12 eV higher.", "Direct absorption that is under 1 per μm, but can still matter in a thick piece, begins at the least direct gap of 6.36 eV.", "Some polarisation reaches 1 per μm at 7.02 eV, and at 7.21 eV all of them do, a spread of 0.18 eV. By axis, it is first reached at 7.21 eV across c and 7.02 eV along c.", "Up to 13 eV, the mean ε₂, smoothed, has peaks of 2.5 at 9.7 eV and 3.1 at 12.3 eV."]}, "run_times": {"this_property": ["HSE06 single point with band energies (40 atoms, 16 k-points, bands at 3 k-points): 41 s on 16 vCPUs (AMD EPYC).", "r²SCAN single point with independent-particle optics, 2 runs (40 atoms, 32 k-points): 39 s (1 k-point for the optics, 71 empty bands) and 12 min (109 empty bands) on 4 vCPUs (AMD EPYC).", "Together these used 60 vCPU-minutes."]}}